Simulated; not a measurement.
{"formula": "RbGdTe4", "space_group": "P4/nbm", "property": "lattice thermal conductivity", "of": {"temperature_K": 300}, "method": {"name": "the phonons' Boltzmann equation with three-phonon, four-phonon and isotope scattering but none by spins, and wave-like tunnelling between branches, on forces from r²SCAN+rVV10", "program": "The DFT code, phono3py 4.13 and FourPhonon 1.3, with our own scripts for the force constants", "known_error": "In our test of r²SCAN near 300 K on 44 crystals that are bonded in three dimensions, it lay typically 13% above single crystals' measured values and 50% above polycrystals', and one in ten was off by a factor of 2. None of those was a metal or a magnet, or held hydrogen."}, "notes": ["The conductivity is a mean over directions, for the perfect lattice as it is at 0 K, whether or not that survives to this temperature.", "The force constants were fitted to the forces in 40 randomly displaced supercells, with Born charges found by perturbation theory with PBEsol, on the crystal as relaxed in that.", "The strongest bonds set the cubic forces' share, which says little of a loosely held atom.", "The carriers' medians are weighted by the heat that each mode carries, and that of the free path needn't be the product of the other two. These medians follow whichever modes still carry the heat, so more scattering can raise them.", "The carriers' speed along a direction is only its part that way, and the figures that name no direction are of the mean.", "Branches are counted from the lowest at each wavevector.", "The phonons' mesh has 847 wavevectors, and a listed mode's share of the heat is that of all its equivalent wavevectors together. The modes nearest Γ also stand for the longer waves that the mesh misses, so their shares, and those of the lowest frequencies, depend on the mesh.", "Tunnelling between branches is in the conductivity, and is left out of the shares of the heat and of the medians.", "The heat capacity and the diffusivity too are the vibrations' alone.", "Wavevectors q are in the reciprocal axes of the conventional cell.", "The values leave out spin–orbit coupling.", "The remaining notes are on the crystal's structure and ground state.", "r²SCAN+rVV10 can choose the wrong magnetic order, or give one to a crystal that really has none."], "caution": "The crystal's structure or ground state is in some doubt; see the notes after the results.", "values": {"conductivity_W_per_m_K": 1.4, "conductivity_by_axis_W_per_m_K": {"a": 1.8, "b": 1.8, "c": 0.63}, "isotopically_pure_conductivity_W_per_m_K": 1.4, "conductivity_in_100_nm_grains_W_per_m_K": 1.1, "conductivity_by_axis_within_one_100_nm_grain_W_per_m_K": {"a": 1.4, "b": 1.4, "c": 0.47}, "frequency_below_which_heat_is_carried_in_100_nm_grains_cm-1": {"50%": 39, "90%": 82}, "percent_of_heat_by_the_lowest_three_branches_in_100_nm_grains": 60, "lattice_thermal_diffusivity_mm2_per_s": 1.2, "isochoric_heat_capacity_MJ_per_m3_K": 1.15, "heat_carriers": {"median_free_path_nm": 19, "median_speed_km_per_s": 1.7, "median_lifetime_ps": 10, "percent_of_heat_capacity_that_carries_half_the_heat": 1.4}, "heat_carriers_along_the_best_direction": {"median_speed_km_per_s": 1.5, "median_lifetime_ps": 9.8, "percent_of_heat_capacity_that_carries_half_the_heat": 0.96}, "heat_carriers_along_the_worst_direction": {"median_speed_km_per_s": 0.9, "median_lifetime_ps": 14, "percent_of_heat_capacity_that_carries_half_the_heat": 0.41}, "frequency_below_which_heat_is_carried_cm-1": {"50%": 35, "90%": 76}, "percent_of_heat_by_frequency_cm-1": {"0 to 20": 26, "20 to 30": 17, "30 to 40": 18, "40 to 50": 13, "50 to 60": 6, "60 to 70": 6, "70 to 80": 5, "80 to 90": 3, "90 to 100": 2, "over 100": 3}, "percent_of_heat_by_branch": {"1": 18, "2": 24, "3": 26, "4": 5, "5": 2, "6": 1, "7 to 36": 22}, "modes_that_carry_the_most_heat": [{"branch": 3, "at": "q = (1/11, 0, 0)", "equivalent_wavevectors": 4, "frequency_cm-1": 14, "speed_km_per_s": 3.2, "lifetime_ps": 95, "percent_of_heat": 5.9}, {"branch": 1, "at": "q = (1/11, 0, 1/7)", "equivalent_wavevectors": 8, "frequency_cm-1": 12, "speed_km_per_s": 1.6, "lifetime_ps": 90, "percent_of_heat": 2.9}, {"branch": 2, "at": "q = (1/11, 0, 0)", "equivalent_wavevectors": 4, "frequency_cm-1": 12, "speed_km_per_s": 2.6, "lifetime_ps": 63, "percent_of_heat": 2.5}, {"branch": 3, "at": "q = (2/11, 1/11, 1/7)", "equivalent_wavevectors": 16, "frequency_cm-1": 37, "speed_km_per_s": 3.2, "lifetime_ps": 13, "percent_of_heat": 2.2}, {"branch": 3, "at": "q = (1/11, 1/11, 0)", "equivalent_wavevectors": 4, "frequency_cm-1": 24, "speed_km_per_s": 3.8, "lifetime_ps": 29, "percent_of_heat": 2.2}, {"branch": 3, "at": "q = (2/11, 1/11, 0)", "equivalent_wavevectors": 8, "frequency_cm-1": 36, "speed_km_per_s": 3.5, "lifetime_ps": 18, "percent_of_heat": 1.9}, {"branch": 2, "at": "q = (1/11, 0, 1/7)", "equivalent_wavevectors": 8, "frequency_cm-1": 14, "speed_km_per_s": 2.3, "lifetime_ps": 32, "percent_of_heat": 1.9}, {"branch": 3, "at": "q = (1/11, 1/11, 1/7)", "equivalent_wavevectors": 8, "frequency_cm-1": 26, "speed_km_per_s": 3.4, "lifetime_ps": 16, "percent_of_heat": 1.9}], "heat_capacity_weighted_anharmonic_linewidth_percent_of_frequency": 2.0, "cubic_forces_at_classical_thermal_displacements_percent_of_harmonic": 22, "four_phonon_percent_of_heat_carrying_phonons_scattering": 7, "tunnelling_percent_of_conductivity": 8}, "structure": {"origin_choice": 2, "cell": {"a": 6.871, "c": 8.988}, "sites": [["Rb", "2a", 0.25, 0.25, 0], ["Gd", "2b", 0.25, 0.25, 0.5], ["Te", "8m", 0.1061, 0.8939, 0.2949]], "relaxed_in": "r²SCAN+rVV10", "starting_structure": "a measured one from the Crystallography Open Database"}, "ground_state": {"method": "r²SCAN+rVV10", "program": "dft", "energy_above_hull_meV_per_atom": 0, "magnetic_order": "antiferromagnetic"}, "notes_on_the_results": {"notes": ["The forces are those of the antiferromagnetic state that was calculated, at 0 K. Its spins then have less symmetry than the crystal, so the fit averages the force constants over their domains, and misses the harmonic forces by 1.4%. Heat that the spins carry is left out, and so is their scattering of phonons. That scattering would lower the lattice's part, above all where the spins are disordered. In our test at 300 K, MnF₂, MnO and MnTe, and NiO and Fe₂O₃ with a U, came out at 0.7 to 1.4 times their measured conductivities, but Cr₂O₃ at 3.4 times.", "The conductivity would be 7% higher without four-phonon scattering, and unchanged in the relaxation-time approximation.", "Our own correction for the longest sound waves, which phono3py's mesh samples poorly, gives 9% of the conductivity.", "The grains' walls are taken to scatter every phonon. The conductivity in grains includes 0.11 W/(m K) of tunnelling, which was calculated again with the walls' scattering added to the modes' widths. The values by axis within one grain include tunnelling.", "Tunnelling isn't calculated again for the mean values without four-phonon scattering and with one isotope of each element, but is held at 0.11 W/(m K).", "By the fitted force constants, the lowest optical mode at Γ is 38 cm⁻¹, with 68% of its kinetic energy on Te and 27% on Gd; and the lowest mode of the waves that double the cell, at Z, is 21 cm⁻¹, moving the atoms mostly perpendicular to c, with 75% of its kinetic energy on Te and 25% on Gd. Under 40 cm⁻¹ the fit can be off by tens of cm⁻¹, and can hide a weak instability. A mode can be low because its atoms are heavy, so these shares needn't show which atom is held most loosely.", "A separate calculation of its harmonic spectrum, by frozen waves, found no imaginary mode at its own wavevectors.", "The remaining notes are on the crystal's structure and ground state.", "In r²SCAN+rVV10, a gap as narrow as this crystal's is often half the real one, or less."]}, "run_times": {"this_property": ["Drawing of randomly displaced supercells: 1 s on 4 vCPUs (AMD EPYC).", "r²SCAN+rVV10 single point, 8 runs (120 atoms, spin-polarised): from 4.0 min to 7.5 min (both of those: 12 k-points) on 32 vCPUs, summing to 39 min.", "r²SCAN+rVV10 single point, 36 runs (spin-polarised): from 1.9 min (72 atoms, 9 k-points) to 6.3 min (96 atoms, 12 k-points) on 16 vCPUs, summing to 2.6 h.", "PBEsol single point (24 atoms, 16 k-points, spin-polarised): 23 s on 4 vCPUs (AMD EPYC).", "PBEsol single point, 2 runs (24 atoms, spin-polarised): 19 s (48 k-points) and 24 s (4×4×4 k-mesh) on 16 vCPUs (AMD EPYC).", "PBEsol relaxation (24 atoms, 3×3×3 k-mesh, spin-polarised, 7 steps): 28 s on 16 vCPUs (AMD EPYC).", "PBEsol single point with band energies, 3 runs (24 atoms, 48 k-points, spin-polarised): from 42 s (bands at 22 k-points) to 47 s (bands at 25 k-points) on 16 vCPUs (AMD EPYC), summing to 2.2 min.", "PBEsol DFPT permittivity and Born charges with their ground state (24 atoms, 48 k-points, 320-point k-mesh for the field's response in a reduced basis, spin-polarised): 23 min on 32 vCPUs (Intel Xeon).", "phono3py and FourPhonon, phonon Boltzmann transport with three-phonon scattering and randomly sampled four-phonon processes, after a fit of force constants to given forces (12 atoms, 847 three-phonon q-points): 3.0 min on 16 vCPUs (AMD EPYC).", "Together these used 76 vCPU-hours."]}}